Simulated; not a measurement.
{"formula": "RhIrZn4Ge2", "space_group": "P-6m2", "property": "optical response and colour of a metal", "method": {"name": "r²SCAN", "program": "dft", "known_error": "In our tests on 21 metals, its reflectance near 633 nm missed the measured one by 4 percentage points in the median, but by 19 to 28 in copper, TiN and AuAl₂, and in an earlier test by 38 in VN."}, "notes": ["The spectrum is that of independent particles, without local fields or spin–orbit coupling. The free electrons' damping isn't calculated, but taken as 0.1 eV. The transitions between bands are smeared by 0.1 eV, and their lifetimes, which would smooth peaks and dips, are left out.", "A reflectance is a flat surface's at normal incidence, and the colour is that of its mirror reflection in daylight. They and ε are means over polarisations. The film is free-standing and has that mean ε, and the sunlight is AM1.5G. The sphere is far smaller than the wavelength, and a value for a range is a mean over photon energy. The dip is the lowest clear local minimum from 390 to 750 nm, and its place is only rough.", "The lowest plasmon is taken as the first energy at which ε₁ rises through zero with an ε₂ under 2, or under 5 if that zero is sharp. The strongest peak of energy loss can lie far higher. Over 8 eV ε₁ often grazes zero, so the plasmon can be many eV wide, and another zero could have counted. Its energy hasn't been tested against measurement."], "values": {"unscreened_plasma_energy_of_free_electrons_eV": 5.54, "least_unscreened_plasma_energy_over_polarisations_eV": 2.25, "polarisation_of_plasmon_and_onset": "across c", "lowest_plasmon_eV": 17.73, "interband_onset_eV": null, "reflectance_percent": {"450 nm": 53, "550 nm": 47, "633 nm": 45, "650 nm": 45}, "permittivity_at_633_nm": {"ε1": 7.0, "ε2": 13}, "dip_in_reflectance": {"wavelength_nm": 620, "reflectance_percent": 45}, "interband_ε2": {"0.5 eV": 20, "0.75 eV": 14, "1 eV": 8.5, "1.25 eV": 8.3, "1.5 eV": 13, "2 eV": 13, "3 eV": 13, "5 eV": 12}, "colour_CIELAB": {"L*": 74, "a*": 0, "b*": -5, "C*": 5}, "sunlight_absorbed_by_an_opaque_piece_percent": 47, "daylight_through_a_10_nm_film_percent": 29, "width_of_hyperbolic_range_eV": 0.32, "absorption_of_a_small_sphere_in_water_um2_per_um3": {"400 to 700 nm": 12, "700 to 1350 nm": 5.4}, "mean_interband_ε2_from_800_to_2500_nm": 12}, "structure": {"cell": {"a": 4.144, "c": 8.225}, "sites": [["Rh", "1a", 0, 0, 0], ["Ir", "1d", "1/3", "2/3", 0.5], ["Zn", "2g", 0, 0, 0.319], ["Zn", "2h", "1/3", "2/3", 0.1777], ["Ge", "1e", "2/3", "1/3", 0], ["Ge", "1f", "2/3", "1/3", 0.5]], "relaxed_in": "r²SCAN", "starting_structure": "a calculated one from the Open Quantum Materials Database"}, "ground_state": {"method": "r²SCAN", "program": "dft", "energy_above_hull_meV_per_atom": 15, "magnetic_order": "none"}, "notes_on_the_results": {"notes": ["The free electrons' plasma energy is 5.54 eV (6.6 across c and 2.2 along c). The plasmon is given for light polarised across c, where the crystal conducts best. That polarisation's ε₁ first rises through zero at 1.86 eV, but with an ε₂ of 15 that is too damped to count as a plasmon. The lowest zero that is sharp, or has little loss, is the plasmon at 17.73 eV.", "Up to 8 eV, the mean ε₂ of the transitions between bands has local peaks of 21 at 0.6 eV, 20 at 2.7 eV, 13 at 3.6 eV and 13 at 5.5 eV. For light polarised across c, the ε₂ of the transitions between bands is already over 1 at 0.3 eV, the lowest energy that is looked at, so no onset is given. A clear window, in which it stays under 1 just above the plasmon, is looked for only where the plasmon lies under 5 eV.", "At 633 nm, depending on the polarisation, it reflects 48% across c and 40% along c, a contrast of 7 points by the unrounded values.", "Between 0.5 and 5 eV, a small sphere of it in water absorbs with its most prominent peak at 3.72 eV, where its cross-section for each volume is 38 μm² per μm³ and ε is −0.96 + 7.6i for the polarisation that absorbs most. The sphere's plasmon needs ε₁ near −3.5 and a small ε₂.", "From 0.85 eV to 1.17 eV the crystal is hyperbolic: ε₁ is negative for one polarisation and positive for another, and in both larger in size than ε₂. The loss matters least at 0.93 eV, where ε is −35 + 18i across c and 6.6 + 3.4i along c. Its lower end is set by the positive ε₁, and just beyond it ε is 4.4 + 4.5i along c. Its upper end is set by the negative ε₁, and just beyond it ε is −13 + 14i across c."]}, "run_times": {"this_property": ["r²SCAN single point with independent-particle optics (8 atoms, 726 k-points, 104 bands, k·p interpolation between the k-points): 79 s on 4 vCPUs (AMD EPYC)."]}}